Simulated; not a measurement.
{"material": "amorphous Si₇₇Ca₂₃ oxynitride with 18% N", "nominal_atomic_percent": {"Ca": 8.77, "N": 11.14, "O": 50.75, "Si": 29.35}, "how_its_cells_were_made": "The learned potential PET-MAD-S 1.6 cooled 6 melts of about 101 atoms (starting temperature 3900 to 4400 K) at 85 to 96 K/ps, with its pressure corrected to DFT's, to 45% of their starting temperature, and then to 300 K in a few ps. VASP, in r²SCAN+rVV10 without spin, then relaxed each glass's atoms and volume at 0 K. Springs kept the hot anions from pairing. So fast a quench leaves more disorder than a real glass has, and the composition may really crystallise or unmix.", "cell": "Number 2 of 6. One cell's values scatter about the glass's.", "atoms_in_the_cell": {"Ca": 9, "N": 10, "O": 50, "Si": 28}, "structure": {"method": "A learned potential's quench, last relaxed in r²SCAN+rVV10 by our DFT code.", "cubic_cell_side_angstrom": 10.833, "positions_angstrom": {"Ca": [[8.58, 3.92, 2.13], [4.24, 7.1, 6.38], [1.86, 9.76, 5.85], [10.55, 9.73, 10.74], [5.99, 4.01, 7.5], [5.54, 10.3, 5.2], [0.62, 3.03, 0.76], [10.48, 7.91, 3.2], [7.08, 1.69, 9.63]], "N": [[5.41, 3.21, 0.23], [3.02, 10.21, 2.89], [0.11, 5.87, 4.33], [6.81, 7.87, 1.18], [4.76, 4.26, 5.39], [10.78, 3.35, 3.05], [9.38, 1.81, 5.0], [3.38, 0.12, 0.16], [8.49, 7.99, 7.26], [2.66, 1.21, 8.52]], "O": [[6.22, 6.13, 4.21], [10.58, 6.37, 6.93], [4.78, 1.46, 2.3], [1.9, 6.26, 9.1], [4.34, 10.03, 8.72], [7.29, 1.94, 1.53], [5.41, 1.58, 8.1], [2.06, 8.89, 9.86], [9.59, 1.23, 2.34], [8.37, 6.2, 2.77], [0.46, 9.76, 2.07], [2.04, 1.37, 2.0], [2.74, 5.24, 6.78], [2.75, 2.8, 10.74], [6.83, 8.36, 9.24], [6.57, 1.44, 5.15], [5.99, 10.05, 0.53], [9.55, 7.74, 1.04], [2.2, 4.12, 4.36], [9.18, 6.0, 9.11], [9.57, 3.88, 0.05], [5.91, 8.65, 6.64], [4.15, 5.32, 2.96], [3.78, 0.1, 6.35], [5.31, 9.08, 3.06], [8.63, 0.19, 0.1], [0.73, 0.7, 4.05], [8.49, 5.51, 5.37], [8.16, 8.04, 4.53], [3.89, 4.39, 8.97], [4.45, 8.24, 10.52], [6.15, 6.3, 7.63], [3.37, 8.29, 4.67], [10.8, 8.08, 8.81], [7.61, 3.84, 9.09], [7.81, 5.59, 0.38], [8.1, 10.3, 5.86], [10.43, 9.0, 5.38], [1.59, 5.32, 2.14], [0.31, 1.65, 7.18], [6.18, 3.73, 2.93], [10.25, 3.94, 6.4], [8.44, 1.84, 7.2], [0.78, 1.05, 10.45], [2.33, 8.17, 7.33], [1.4, 3.69, 8.48], [3.52, 5.3, 0.46], [7.63, 10.31, 2.56], [2.65, 2.69, 6.38], [3.16, 7.52, 2.09]], "Si": [[1.6, 7.82, 8.69], [6.48, 9.35, 1.96], [6.05, 8.53, 10.6], [8.31, 0.64, 1.58], [5.31, 4.77, 3.92], [3.11, 5.89, 1.9], [8.56, 4.76, 9.97], [9.7, 7.1, 8.06], [0.91, 4.66, 3.54], [3.51, 0.61, 1.78], [3.68, 8.66, 3.16], [5.79, 2.64, 1.72], [2.34, 1.26, 10.18], [6.79, 7.78, 7.66], [7.78, 6.48, 4.28], [4.0, 3.9, 10.58], [3.14, 4.04, 5.65], [8.2, 6.92, 1.23], [4.15, 0.6, 7.83], [1.73, 2.3, 7.64], [3.57, 9.53, 10.04], [9.86, 2.4, 6.52], [7.98, 1.1, 5.72], [8.89, 8.88, 5.82], [10.39, 1.84, 3.66], [2.45, 4.94, 8.36], [1.41, 0.0, 2.74], [10.12, 5.42, 5.7]]}}, "density": {"method": "The volume that VASP's r²SCAN+rVV10 gave after the learned potential's quench.", "known_error": "It was 4% from the measured density (root mean square) in 45 oxide glasses and dense films.", "g_per_cm3": 2.73}, "thermal_conductivity": {"method": "Calculated by the harmonic theory of Allen and Feldman, in r²SCAN+rVV10 without spin, by our plane-wave PAW DFT code. That relaxed the cell's atoms again at its volume, to 0.003 eV/Å, and found its force constants by perturbation theory, at 500 eV and Γ. They were interpolated to 4×4×4 wavevectors, with the long-ranged forces of the Born charges. A mode's diffusivity sums its couplings to the others by the heat flux, and we gave that sum's delta function a Gaussian's standard deviation of 1.5 meV, which is four spacings of the lower half of the modes. The modes have Bose–Einstein statistics, and the structure is frozen at every temperature. Anharmonicity, the long free paths of sound waves, any electrons' heat and a film's interfaces are left out.", "known_error": "It usually reads low, and it failed its check on films. For about 55 bulk oxide glasses at room temperature, it gave a median 0.8 of the measured value, and 0.65 to 1.1 for eight in ten. About a quarter of those were measured as diffusivities, which we multiplied by our own heat capacities. For 19 oxide and nitride films the median was 0.8 too, but that range was 0.5 to 1.6, and it predicted the changes between one laboratory's films no better than assuming none. In–Zn and In–Ga–Zn oxides read 0.45 to 0.75, and no oxide of Hf or Zr could be checked. Other temperatures are nearly unchecked, and the cold values can be much lower still, as Si₃N₄'s was at 100 K.", "at_300_k_w_per_m_k": 0.948, "along_x_y_and_z_at_300_k_w_per_m_k": [0.961, 0.947, 0.935], "by_temperature_w_per_m_k": {"100 K": 0.464, "150 K": 0.655, "200 K": 0.786, "250 K": 0.879, "300 K": 0.948, "400 K": 1.04, "500 K": 1.1, "600 K": 1.13}}, "dielectric_response": {"method": "Perturbation theory in r²SCAN+rVV10 by our DFT code, on a shifted 2×2×2 mesh, with the ions' part from the harmonic modes at Γ. One soft mode can dominate that part in a cell.", "known_error": "These weren't themselves checked against measurements. In 356 oxide cells both constants were a median 2% above those of a method in VASP, whose static constant erred by about 25% against measured oxides. That one was 1.6 to 1.8 times too high for five of nine films with much La or Zr, and only 0.4 to 0.6 of the four highest measured constants, those of Nb₂O₅, SrTa₂O₆, LaLuO₃ and a bismuth borate.", "electronic_dielectric_constant": 2.72, "static_dielectric_constant": 7.02, "mean_born_charges_e": {"Ca": 2.39, "N": -2.07, "O": -1.78, "Si": 3.15}}, "run_times": ["r²SCAN+rVV10 relaxation, perturbation theory with a field and Allen–Feldman sums in our DFT code (97 atoms): 367 s on 16 vCPUs (AMD EPYC)."]}